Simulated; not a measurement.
{"formula": "HfZrO4", "space_group": "P2_1", "property": "a dopant's or impurity's charge states, levels and formation energy", "of": {"defect": "B on O's site", "site": ["O", "2a", 0.428, 0.1385, 0.3663]}, "series": ["Guests on O's site in HfZrO4 (P2_1)", "B on O's site in different crystals"], "results": {"r²SCAN": {"method": {"name": "r²SCAN supercell at one k-point, searched from several starting structures in PBEsol, corrected for its size, and set against HSE06's band edges, with the energies of the states that are stable or nearly so from a larger supercell of 192 atoms", "program": "VASP 6.6.1 for the supercells and the alignment of the band edges, and our DFT code for the host's permittivities, gap in HSE06 and competing phases, with our own scripts for the search, the relaxations and the size correction", "known_error": "As it's run here, against 16 measured levels of s and p elements on a site (12 in Si or Ge), this method was 0.09 eV off on average, or 7% of the gap (34% at worst), where guessing mid-gap is 31% off. That passed our mark. It gave no value for 2 more. The tests of the method as it's run here weren't blind: the calculation, and our rules for which values count, were refined after results on those cases had been seen, though nothing was fitted to them. Formation energies were checked only for 8 interstitial 3d metals in Si, and were 0.43 eV (16%) from measured ones on average, and mostly too low.", "formation_energies": "They are VASP's, all lowered by 0.19 eV, which is our DFT code's difference from it on single points at a charge of +3, each with its own elements. That is because VASP's PAW files here are lighter."}, "values": {"host_band_gap_in_HSE06_eV": 5.71, "stable_charges": [3, 2, 1, 0, -1, -3], "further_charges_may_be_stable": true, "transition_levels": [{"charges": "+3/+2", "above_valence_band_eV": 3.62, "below_conduction_band_eV": 2.09}, {"charges": "+2/+1", "above_valence_band_eV": 3.73, "below_conduction_band_eV": 1.98}, {"charges": "+1/0", "above_valence_band_eV": 3.95, "below_conduction_band_eV": 1.76}, {"charges": "0/-1", "above_valence_band_eV": 4.01, "below_conduction_band_eV": 1.69}, {"charges": "-1/-3", "above_valence_band_eV": 4.55, "below_conduction_band_eV": 1.15}], "formation_energy_with_fermi_level_at_valence_band_top_eV": {"+3": -6.34, "+2": -2.73, "+1": 1.0, "0": 4.95, "-1": 8.97, "-2": 13.67, "-3": 18.08}, "formation_energy_with_fermi_level_in_mid_gap_eV": null, "growth_for_these_energies": {"favours_the_defect": "most", "chemical_potentials_from_elements_at_0_K_eV": {"B": -0.18, "O": -4.2}, "in_equilibrium_with": ["the phases into which the crystal would decompose, in its place", "solid ZrB₂ from the Materials Project", "solid ZrO₂ from the Materials Project"]}, "unpaired_electrons": {"+3": 0, "+2": 1, "+1": 0, "0": 1, "-1": 0, "-3": 0}, "capture_of_a_carrier": {"charge_before": 2, "captures": "hole", "zero_phonon_line_eV": 3.61, "relaxation_energy_eV": 1.23, "mean_phonon_energy_meV": null, "huang_rhys_factor": null, "classical_barrier_to_nonradiative_capture_eV": null, "emission_peak_if_radiative_eV": 2.38, "emission_width_at_300_K_eV": null}}, "bader_charges": {"method": "Bader's partition of r²SCAN's density in our DFT code, on VASP's structures and spins, in units of e. They are usually much smaller than formal charges.", "by_the_cell's_charge": {"+3": {"guest": 1.16, "atom_that_it_replaces": -1.34, "nearest_neighbours": [{"element": "O", "count": 3, "mean_charge": -1.49, "in_the_perfect_crystal": -1.36}]}, "+2": {"guest": 0.65, "atom_that_it_replaces": -1.34, "nearest_neighbours": [{"element": "O", "count": 2, "mean_charge": -1.52, "in_the_perfect_crystal": -1.36}]}, "+1": {"guest": 0.24, "atom_that_it_replaces": -1.34, "nearest_neighbours": [{"element": "O", "count": 2, "mean_charge": -1.49, "in_the_perfect_crystal": -1.36}]}, "0": {"guest": -0.43, "atom_that_it_replaces": -1.34, "nearest_neighbours": [{"element": "O", "count": 1, "mean_charge": -1.52, "in_the_perfect_crystal": -1.36}]}, "−1": {"guest": -0.75, "atom_that_it_replaces": -1.34, "nearest_neighbours": [{"element": "O", "count": 1, "in_the_perfect_crystal": -1.36}]}, "−3": {"guest": -1.76, "atom_that_it_replaces": -1.34, "nearest_neighbours": [{"element": "Hf", "count": 2, "mean_charge": 2.44, "in_the_perfect_crystal": 2.74}, {"element": "Zr", "count": 2, "mean_charge": 2.31, "in_the_perfect_crystal": 2.69}]}}}, "second_code": {"method": "Our DFT code repeated the stable states in r²SCAN as single points on VASP's structures and spins, with its own PAW files and its own energies of the elements. It then searched each for a lower electronic state, with the spin free and the atoms held. The structures, the band edges, any change in a larger supercell and any hydrogen-like estimate are taken from the first calculation, so those aren't checked.", "levels_above_valence_band": {"(+3/+2)": {"VASP_eV": 3.62, "dft_eV": 3.64, "difference_as_percent_of_the_gap": 0.5}, "(+2/+1)": {"VASP_eV": 3.73, "dft_eV": 3.77, "difference_as_percent_of_the_gap": 0.6}, "(+1/0)": {"VASP_eV": 3.95, "dft_eV": 3.96, "difference_as_percent_of_the_gap": 0.1}, "(0/−1)": {"VASP_eV": 4.01, "dft_eV": 4.03, "difference_as_percent_of_the_gap": 0.3}, "(−1/−3)": {"VASP_eV": 4.55, "dft_eV": 4.56, "difference_as_percent_of_the_gap": 0.0}}, "search_by_charge": {"+3": "It found no state more than 0.05 eV lower.", "+2": "It found no state more than 0.05 eV lower.", "+1": "It found no state more than 0.05 eV lower.", "0": "It found no state more than 0.05 eV lower.", "−1": "It found no state more than 0.05 eV lower.", "−3": "It found no state more than 0.05 eV lower."}}, "g0w0": {"method": "Our DFT code ran G₀W₀ from r²SCAN, without spin–orbit coupling, on the host's own cell, with a k-mesh of 3×3×3, and on the defect's closed shells, with the supercell's 96 sites and one k-point. A closed shell's quasiparticle gives the level with the atoms held, and our own code corrects that for the cell's size, taking its charge as a point. VASP's energy of the relaxation that follows is added where an electron leaves, and subtracted where one arrives. A level that takes several electrons at once is the mean of its steps. These levels weren't converged in the cell's size or checked against measurements, and a d or f level can depend strongly on the functional from which G₀W₀ starts.", "host's_gap_eV": 6.01, "levels": {"(+2/+1)": {"r²SCAN's_level_as_percent_of_HSE06's_gap": 65, "G₀W₀'s_level_above_its_valence_band_eV": 3.75, "as_percent_of_its_gap": 62, "steps": [{"from_charge": 1, "to_charge": 2, "G₀W₀'s_level_with_the_atoms_held_eV": 2.86, "r²SCAN's_relaxation_energy_eV": 0.92, "change_in_a_larger_supercell_eV": -0.02}]}, "(+1/0)": {"r²SCAN's_level_as_percent_of_HSE06's_gap": 69, "no_value_in_G₀W₀": "Some of the charge went to a band."}, "(0/−1)": {"r²SCAN's_level_as_percent_of_HSE06's_gap": 70, "G₀W₀'s_level_above_its_valence_band_eV": 4.08, "as_percent_of_its_gap": 68, "steps": [{"from_charge": -1, "to_charge": 0, "G₀W₀'s_level_with_the_atoms_held_eV": 3.25, "r²SCAN's_relaxation_energy_eV": 0.82}]}, "(−1/−3)": {"r²SCAN's_level_as_percent_of_HSE06's_gap": 80, "G₀W₀'s_level_above_its_valence_band_eV": 4.77, "as_percent_of_its_gap": 79, "steps": [{"from_charge": -1, "to_charge": -2, "G₀W₀'s_level_with_the_atoms_held_eV": 6.02, "r²SCAN's_relaxation_energy_eV": 0.95, "change_in_a_larger_supercell_eV": -0.01}, {"from_charge": -3, "to_charge": -2, "G₀W₀'s_level_with_the_atoms_held_eV": 3.24, "r²SCAN's_relaxation_energy_eV": 1.24, "change_in_a_larger_supercell_eV": 0.01}]}}}}, "HSE06": {"method": {"name": "HSE06 supercell at one k-point, with the atoms relaxed from where r²SCAN left them after a search in PBEsol, and corrected for its size, with r²SCAN's changes of energy in a larger supercell of 192 atoms", "program": "Our DFT code, after the semilocal runs in VASP 6.6.1, with our own scripts for the search, the relaxations and the size correction", "known_error": "As it's run here, against 18 measured levels of s and p elements on a site (13 in Si or Ge), this method was 0.08 eV off on average, or 9% of the gap (36% at worst), and mostly too high, where guessing mid-gap is 32% off. That passed our mark. The tests of the method as it's run here weren't blind: the calculation, and our rules for which values count, were refined after results on those cases had been seen, though nothing was fitted to them."}, "values": {"host_band_gap_eV": 5.74, "stable_charges": [3, 1, -1, -3], "further_charges_may_be_stable": true, "transition_levels": [{"charges": "+3/+1", "above_valence_band_eV": 3.83, "below_conduction_band_eV": 1.9}, {"charges": "+1/-1", "above_valence_band_eV": 4.1, "below_conduction_band_eV": 1.63}, {"charges": "-1/-3", "above_valence_band_eV": 4.65, "below_conduction_band_eV": 1.08}]}}, "DD-RSH-CAM": {"method": {"name": "DD-RSH-CAM supercell at one k-point, with the atoms relaxed from where r²SCAN left them after a search in PBEsol, and corrected for its size, with r²SCAN's changes of energy in a larger supercell of 192 atoms", "program": "Our DFT code, after the semilocal runs in VASP 6.6.1, with our own scripts for the search, the relaxations and the size correction", "known_error": "As it's run here, against 16 measured levels of s and p elements on a site (13 in Si or Ge), this method was 0.10 eV off on average, or 10% of the gap (42% at worst), and mostly too high, where guessing mid-gap is 31% off. That passed our mark. It gave no value for 2 more. The tests of the method as it's run here weren't blind: the calculation, and our rules for which values count, were refined after results on those cases had been seen, though nothing was fitted to them."}, "values": {"host_band_gap_eV": 6.72, "stable_charges": [3, 2, 1, -1, -3], "further_charges_may_be_stable": true, "transition_levels": [{"charges": "+3/+2", "above_valence_band_eV": 4.5, "below_conduction_band_eV": 2.23}, {"charges": "+2/+1", "above_valence_band_eV": 4.52, "below_conduction_band_eV": 2.2}, {"charges": "+1/-1", "above_valence_band_eV": 4.81, "below_conduction_band_eV": 1.91}, {"charges": "-1/-3", "above_valence_band_eV": 5.26, "below_conduction_band_eV": 1.46}], "capture_of_a_carrier": {"charge_before": 2, "captures": "hole", "zero_phonon_line_eV": 4.5, "relaxation_energy_eV": 1.35, "mean_phonon_energy_meV": null, "huang_rhys_factor": null, "classical_barrier_to_nonradiative_capture_eV": null, "emission_peak_if_radiative_eV": 3.14, "emission_width_at_300_K_eV": null}}}}, "explaining_quantities": {"about": "These are for the first supercell, and the charges that came out stable, except those whose energy is only an estimate. Each functional relaxes from the last one's structure, and stops once it's predicted to gain under 8 meV more (16 in r²SCAN, after its first step), so distances may be a few hundredths of an Å off its own minimum, or still the last one's. One k-point can split bonds that should be equal, by as much as 6% for a soft centre in a narrow gap, and so a splitting of that size doesn't show a real distortion. A guest's move off its site may be false too. Orbitals are Kohn–Sham ones at the supercell's one k-point, which misses the band edges, and count from that functional's own valence-band top with no correction for the cell's charge, so they aren't transition levels. The nearest atoms needn't all be bonded.", "host_band_edges_on_r²SCAN's_structure_with_the_mean_potentials_aligned": {"r²SCAN": {"valence_band_top_eV": 0.0, "conduction_band_bottom_eV": 4.57}, "HSE06": {"valence_band_top_eV": -0.73, "conduction_band_bottom_eV": 4.98}}, "host_static_permittivity_in_r²SCAN_principal_values": [20.5, 24.6, 25.8], "r²SCAN": {"moments_and_shares": "within VASP's atomic spheres", "nearest_atoms_of_the_replaced_atom_Å": {"Zr": [2.04, 2.15], "Hf": [2.13], "O": [2.53]}, "by_charge": {"+3": {"no_atom_moved_in_this_functional": true, "nearest_atoms_Å": {"O": [1.51, 1.56], "Hf": [2.34]}, "guest_off_its_site_Å": 1.32, "largest_move_of_a_host_atom_Å": 0.72, "the_cell's_moment_μB": 0, "highest_filled_orbital": {"eV": 1.25, "percent_on_the_guest": 26}, "lowest_empty_orbital": {"eV": 4.41, "percent_on_the_guest": 1}}, "+2": {"nearest_atoms_Å": {"O": [1.46, 1.47], "Zr": [2.36, 2.37]}, "guest_off_its_site_Å": 1.37, "largest_move_of_a_host_atom_Å": 0.38, "the_cell's_moment_μB": 1, "moment_on_the_guest_μB": 0.22, "highest_filled_orbital": {"eV": 2.61, "percent_on_the_guest": 26}, "lowest_empty_orbital": {"eV": 3.7, "percent_on_the_guest": 16}}, "+1": {"nearest_atoms_Å": {"O": [1.49, 1.58], "Zr": [2.26, 2.35]}, "guest_off_its_site_Å": 1.27, "largest_move_of_a_host_atom_Å": 0.37, "the_cell's_moment_μB": 0, "highest_filled_orbital": {"eV": 2.68, "percent_on_the_guest": 23}, "lowest_empty_orbital": {"eV": 4.51, "percent_on_the_guest": 0}}, "0": {"nearest_atoms_Å": {"O": [2.44], "Zr": [2.35, 2.39]}, "guest_off_its_site_Å": 0.97, "largest_move_of_a_host_atom_Å": 0.56, "the_cell's_moment_μB": 1, "moment_on_the_guest_μB": 0.26, "highest_filled_orbital": {"eV": 2.33, "percent_on_the_guest": 28}, "lowest_empty_orbital": {"eV": 3.62, "percent_on_the_guest": 20}}, "-1": {"nearest_atoms_Å": {"O": [1.55], "Zr": [2.29, 2.43], "Hf": [2.45]}, "guest_off_its_site_Å": 1.02, "largest_move_of_a_host_atom_Å": 0.54, "the_cell's_moment_μB": 0, "highest_filled_orbital": {"eV": 2.75, "percent_on_the_guest": 25}, "lowest_empty_orbital": {"eV": 4.54, "percent_on_the_guest": 0}}, "-3": {"nearest_atoms_Å": {"Zr": [2.11, 2.11], "Hf": [2.14, 2.26]}, "guest_off_its_site_Å": 0.42, "largest_move_of_a_host_atom_Å": 0.61, "the_cell's_moment_μB": 0, "highest_filled_orbital": {"eV": 2.48, "percent_on_the_guest": 29}, "lowest_empty_orbital": {"eV": 4.59, "percent_on_the_guest": 0}}}}, "HSE06": {"moments_and_shares": "Hirshfeld's and Voronoi's, in our DFT code", "nearest_atoms_of_the_replaced_atom_Å": {"Zr": [2.04, 2.15], "Hf": [2.14], "O": [2.53]}, "by_charge": {"+3": {"nearest_atoms_Å": {"O": [1.52, 1.55], "Hf": [2.34]}, "guest_off_its_site_Å": 1.3, "largest_move_of_a_host_atom_Å": 0.73, "the_cell's_moment_μB": 0, "highest_filled_orbital": {"eV": 1.66, "percent_on_the_guest": 38}, "lowest_empty_orbital": {"eV": 5.61, "percent_on_the_guest": 2}}, "+1": {"nearest_atoms_Å": {"O": [1.49, 1.57], "Zr": [2.27, 2.35]}, "guest_off_its_site_Å": 1.27, "largest_move_of_a_host_atom_Å": 0.36, "the_cell's_moment_μB": 0, "highest_filled_orbital": {"eV": 3.25, "percent_on_the_guest": 34}, "lowest_empty_orbital": {"eV": 5.7, "percent_on_the_guest": 1}}, "-1": {"nearest_atoms_Å": {"O": [1.55], "Zr": [2.3, 2.42], "Hf": [2.46]}, "guest_off_its_site_Å": 1.04, "largest_move_of_a_host_atom_Å": 0.53, "the_cell's_moment_μB": 0, "highest_filled_orbital": {"eV": 3.28, "percent_on_the_guest": 37}, "lowest_empty_orbital": {"eV": 5.71, "percent_on_the_guest": 2}}, "-3": {"nearest_atoms_Å": {"Zr": [2.11, 2.12], "Hf": [2.13, 2.26], "O": [2.64]}, "guest_off_its_site_Å": 0.42, "largest_move_of_a_host_atom_Å": 0.6, "the_cell's_moment_μB": 0, "highest_filled_orbital": {"eV": 2.95, "percent_on_the_guest": 42}, "lowest_empty_orbital": {"eV": 5.76, "percent_on_the_guest": 2}}}}, "DD-RSH-CAM": {"moments_and_shares": "Hirshfeld's and Voronoi's, in our DFT code", "nearest_atoms_of_the_replaced_atom_Å": {"Zr": [2.03, 2.13], "Hf": [2.15], "O": [2.52]}, "by_charge": {"+3": {"nearest_atoms_Å": {"O": [1.51, 1.54], "Hf": [2.31]}, "guest_off_its_site_Å": 1.27, "largest_move_of_a_host_atom_Å": 0.75, "the_cell's_moment_μB": 0, "highest_filled_orbital": {"eV": 2.05, "percent_on_the_guest": 39}, "lowest_empty_orbital": {"eV": 6.56, "percent_on_the_guest": 2}}, "+2": {"nearest_atoms_Å": {"O": [1.44, 1.47], "Zr": [2.35, 2.37]}, "guest_off_its_site_Å": 1.39, "largest_move_of_a_host_atom_Å": 0.38, "the_cell's_moment_μB": 1, "moment_on_the_guest_μB": 0.29, "highest_filled_orbital": {"eV": 3.56, "percent_on_the_guest": 37}, "lowest_empty_orbital": {"eV": 5.79, "percent_on_the_guest": 26}}, "+1": {"nearest_atoms_Å": {"O": [1.54], "Zr": [2.26, 2.34]}, "guest_off_its_site_Å": 1.3, "largest_move_of_a_host_atom_Å": 0.37, "the_cell's_moment_μB": 0, "highest_filled_orbital": {"eV": 3.62, "percent_on_the_guest": 34}, "lowest_empty_orbital": {"eV": 6.67, "percent_on_the_guest": 1}}, "-1": {"nearest_atoms_Å": {"O": [1.55], "Zr": [2.29, 2.42], "Hf": [2.46]}, "guest_off_its_site_Å": 1.06, "largest_move_of_a_host_atom_Å": 0.55, "the_cell's_moment_μB": 0, "highest_filled_orbital": {"eV": 3.65, "percent_on_the_guest": 37}, "lowest_empty_orbital": {"eV": 6.68, "percent_on_the_guest": 2}}, "-3": {"nearest_atoms_Å": {"Zr": [2.11, 2.11], "Hf": [2.15, 2.26]}, "guest_off_its_site_Å": 0.39, "largest_move_of_a_host_atom_Å": 0.57, "the_cell's_moment_μB": 0, "highest_filled_orbital": {"eV": 3.25, "percent_on_the_guest": 43}, "lowest_empty_orbital": {"eV": 6.75, "percent_on_the_guest": 3}}}}}, "structure": {"host": {"relaxed_in": "r²SCAN", "relaxed_by": "our DFT code", "cell": {"a": 5.051, "b": 5.078, "c": 5.266, "beta": 90.03}, "sites": [["Hf", "2a", 0.2324, 0, 0.032], ["Zr", "2a", 0.234, 0.501, 0.4687], ["O", "2a", 0.0368, 0.2497, 0.7328], ["O", "2a", 0.0386, 0.7501, 0.7708], ["O", "2a", 0.428, 0.1385, 0.3663], ["O", "2a", 0.4337, 0.6431, 0.1328]], "starting_structure": "an ordered model of a disordered alloy, made by putting other elements into a structure from the Materials Project or the Crystallography Open Database and relaxing it with the learned potential PET-OMat"}, "defect_in_r²SCAN": {"supercell_vectors_Å": [[-0.005, 0.0, 10.532], [10.099, 0.0, 5.265], [-0.002, 10.155, 5.266]], "the_16_nearest_atoms_from_the_guest_by_charge_Å": {"+3": [["O", -0.52, 1.4, -0.13], ["O", -0.08, -0.51, -1.41], ["O", 1.53, 0.06, 0.28], ["Hf", 1.18, 1.53, -1.33], ["Hf", -1.92, -1.32, -0.88], ["Zr", 0.99, -1.27, 1.95], ["Zr", -1.75, 1.33, 1.61], ["O", -3.04, 0.04, 0.26], ["O", -0.78, -3.01, -0.29], ["O", 1.94, -2.47, 0.43], ["O", -0.04, 2.1, 2.39], ["O", 2.29, 0.12, -2.35], ["O", 1.94, 2.64, 0.33], ["O", -0.15, -0.42, 3.5], ["O", 0.0, 2.05, -2.87], ["Hf", 3.3, -1.25, -0.82]], "+2": [["O", -1.3, 0.44, 0.49], ["O", 0.9, -0.03, 1.17], ["Zr", 2.15, -0.81, -0.53], ["Zr", -0.62, 2.12, -0.84], ["Hf", -0.7, -0.81, 2.36], ["O", -1.63, -1.99, 0.87], ["O", 1.09, 2.61, 0.14], ["O", -1.86, 0.62, -2.05], ["O", 1.19, -2.67, 0.08], ["Zr", -3.0, -0.72, -0.48], ["Hf", -0.69, -0.72, -3.14], ["Zr", -0.6, -3.18, -0.75], ["O", -2.0, -1.95, -1.86], ["Hf", 2.1, 1.9, 1.87], ["O", 0.48, -2.35, -2.47], ["O", 3.35, 0.57, 0.62]], "+1": [["O", -1.29, 0.49, 0.57], ["O", 0.94, 0.09, 1.27], ["Zr", 2.08, -0.77, -0.44], ["Zr", -0.55, 2.18, -0.69], ["Hf", -0.62, -0.71, 2.42], ["O", -1.62, -1.94, 1.01], ["O", -1.85, 0.69, -1.94], ["O", 1.14, 2.73, 0.27], ["O", 1.31, -2.69, 0.18], ["Zr", -2.95, -0.64, -0.37], ["Hf", -0.64, -0.62, -2.99], ["Zr", -0.54, -3.04, -0.61], ["O", -1.97, -1.88, -1.76], ["O", 0.56, -2.24, -2.34], ["Hf", 2.14, 1.97, 1.97], ["O", 3.39, 0.64, 0.72]], "0": [["O", -0.92, 0.66, 0.99], ["Zr", 2.3, -0.43, 0.23], ["Zr", -0.31, 2.36, -0.19], ["O", -1.74, 0.94, -1.44], ["Hf", -0.43, -0.41, -2.42], ["O", 1.44, 0.29, 2.1], ["O", -1.4, -1.69, 1.53], ["Zr", -2.68, -0.42, 0.14], ["Zr", -0.35, -2.78, -0.13], ["O", -1.9, -1.72, -1.32], ["O", 1.47, -2.37, 0.73], ["Hf", -0.29, -0.46, 2.86], ["O", 0.65, -2.17, -1.92], ["O", 1.38, 2.87, 0.77], ["O", 1.3, 0.33, -3.19], ["O", 0.67, 2.91, -1.93]], "-1": [["O", -0.91, 0.76, 1.0], ["Zr", 2.25, -0.35, 0.22], ["Zr", -0.31, 2.4, -0.23], ["Hf", -0.44, -0.3, -2.4], ["O", -1.79, 1.06, -1.48], ["O", -1.41, -1.6, 1.49], ["Zr", -2.61, -0.33, 0.1], ["O", 1.51, 0.39, 2.14], ["Zr", -0.33, -2.66, -0.15], ["Hf", -0.25, -0.36, 2.78], ["O", -1.92, -1.64, -1.39], ["O", 1.52, -2.37, 0.68], ["O", 0.66, -2.07, -1.93], ["O", 1.39, 2.95, 0.74], ["O", 1.3, 0.42, -3.22], ["O", 0.68, 2.99, -1.95]], "-3": [["Zr", 1.53, -0.93, 1.12], ["Zr", -1.13, 1.61, 0.76], ["Hf", -1.26, -0.97, -1.44], ["Hf", 1.17, 1.17, -1.54], ["O", 0.37, -0.4, -2.59], ["O", 2.69, 0.31, -0.46], ["O", -0.06, 2.64, -0.83], ["O", -2.73, 0.32, -0.41], ["O", 0.51, -0.2, 2.93], ["O", -0.23, -2.9, -1.04], ["O", 0.46, 2.44, 1.83], ["O", -2.17, 0.34, 2.25], ["O", 0.57, -2.8, 1.66], ["O", 2.51, -2.25, -0.3], ["O", -2.58, -2.24, -0.28], ["O", 2.91, 0.33, 2.24]]}}}, "notes": {"on all the methods": ["Charges from +3 to −3 were calculated, in a supercell of 96 atoms whose images lie 10.5 Å apart. There, at one mean-value k-point, away from Γ, VASP relaxed 300 defect structures with PBEsol, and then, with r²SCAN, the best at each charge that the defect held. A relaxation stops, often at its first step in the second functional, once it is predicted to gain under 4 meV more in the first or 8 meV in the second (16 after its first step), and that gain is counted. One that runs out of steps may have up to 50 meV left. The size correction (after Kumagai and Oba) uses a static permittivity of 20 to 26 by axis. Of the structures in PBEsol, 76 began from random distortions on the reported site, at charges of +3, +2, +1, 0, −1, −2 and −3. Where PBEsol left other forms near the best there, the lowest few were relaxed in r²SCAN too. Last, 14 in PBEsol began from the best structure of a nearby charge. That stage found no clearly lower state that is counted. Since the first supercell's size can decide between close structures, one more of them, at a charge of +3, was relaxed in r²SCAN in a larger one too. No clearly lower state came of that. Each of three sites of O had its own search through the charges. The numbers here are for the site O3, on which the defect costs least in r²SCAN, to within 0.05 eV, at a charge of 0. Of the four sites that O has, only three were calculated.", "The levels on the other sites are only for information, and are from r²SCAN's energies in the first supercell, counted from HSE06's valence-band top. On O2 it costs 1.41 eV less in mid-gap, and has (+5/+3) at 3.58 eV; (+3/+1) at 3.81 eV; (+1/−2) at 4.23 eV; (−2/−3) at 4.26 eV. On O1 it costs 1.29 eV less in mid-gap, and has (+5/+3) at 3.42 eV; (+3/+1) at 3.92 eV; (+1/0) at 4.20 eV; (0/−3) at 4.26 eV.", "Only the nearest neighbours are listed, so longer bonds may be left out.", "An element's sites are numbered in the order in which the structure lists them.", "Every value leaves out spin–orbit coupling, which in r²SCAN narrows the host's gap by 0.03 eV (1%).", "The host was relaxed with its symmetry kept. On a coarser k-mesh that both codes took, VASP's gap with the supercell's PAW files differs from our DFT code's in HSE06 by −0.027 eV (−0.5%), and in DD-RSH-CAM by −0.045 eV (−0.7%). The conduction-band bottom is set by our DFT code's gap, so depths below it from VASP's cells would change by as much against VASP's own.", "DD-RSH-CAM's share of exact exchange comes from the electronic permittivity in r²SCAN, and wasn't made self-consistent. Fitted to the screening in the random-phase approximation on r²SCAN's bands, its inverse range is 1.51 Å⁻¹.", "The search can still miss a lower structure. In 91 settled defects of a random sample, twelve further random starting structures at each charge that they held lowered the least energy at some Fermi level by over 0.1 eV in 11, in r²SCAN's first supercell. The median of those falls was 0.4 eV (17% of the gap), and the largest 1.9 eV. Counting unstable charges too, 27 of 424 states fell by over 0.1 eV. This record's values include no such further random structures.", "To scale any error here, 0.1 eV is 1.8% of this crystal's gap in HSE06. The tests and other runs of ours that the methods' notes cite mostly used earlier builds of the programs."], "on r²SCAN": ["Aligned by the mean electrostatic potential, HSE06's valence-band top lies 0.73 eV below r²SCAN's, and its conduction-band bottom 0.41 eV above r²SCAN's, whose gap is 4.57 eV with the supercell's settings. Unless it is said below, a deep level stays put while those edges move, so its depth changes by that edge's shift.", "With r²SCAN, VASP also relaxed the states that are stable or nearly so in a larger supercell, of 192 atoms whose images lie 14.3 Å apart, and corrected them likewise. That changed their energies by +0.17 eV at +3, +0.04 eV at +2, +0.01 eV at +1, +0.03 eV at 0, +0.04 eV at −1, +0.02 eV at −2 and +0.03 eV at −3. The results include those changes, while the structures and the relaxation that follows a capture are the first cell's. Any other charge takes the change of the nearest one that was repeated. Counting from the valence-band top, the first cell alone gave (+3/+2) at 3.74 eV; (+2/+1) at 3.76 eV; (+1/0) at 3.93 eV; (0/−1) at 4.01 eV; (−1/−3) at 4.56 eV. A still larger cell might move (+3/+2) and the formation energy by up to as much again, either way.", "The level (−1/−3) takes more than one electron at once (negative U), and there the charge −2 lies 0.15 eV higher.", "At a charge of −3, it has 2 Zr at 2.11 Å and 2 Hf at 2.14 to 2.26 Å, where O had 2 Zr at 2.04 to 2.15 Å and 1 Hf at 2.14 Å, and lies 0.4 Å off the site. At a charge of −1, it has 1 O at 1.55 Å, where O had 2 Zr at 2.04 to 2.15 Å and 1 Hf at 2.14 Å (of which 1 Hf is now 2.45 Å away and 2 Zr are now 2.29 to 2.43 Å away), and lies 1.0 Å off the site. At a charge of 0, with one unpaired electron and 58% of the atoms' spin on one B and one Zr, it has 1 O at 1.50 Å, where O had 2 Zr at 2.04 to 2.15 Å and 1 Hf at 2.14 Å (of which 1 Hf is now 2.49 Å away and 2 Zr are now 2.35 to 2.39 Å away), and lies 1.0 Å off the site. At a charge of +1, it has 2 O at 1.49 to 1.58 Å and 1 Zr at 2.35 Å, where O had 2 Zr at 2.04 to 2.15 Å and 1 Hf at 2.14 Å (of which 1 Hf is now 3.12 Å away and 1 Zr is now 2.26 Å away), and lies 1.3 Å off the site. At a charge of +2, with one unpaired electron and 56% of the atoms' spin on one B and one Zr, it has 2 O at 1.47 Å, where O had 2 Zr at 2.04 to 2.15 Å and 1 Hf at 2.14 Å (of which 1 Hf is now 3.29 Å away and 2 Zr are now 2.36 Å away), and lies 1.4 Å off the site.", "These energies put the crystal 19 meV per atom above its competing phases of other formulas, which is within the functional's error, so it is taken as level with them, which narrows the chemical potentials' range or fixes them.", "At a charge of +2 the defect can capture a hole from the valence-band top, which frees 3.61 eV. The atoms then rearrange, by 12.1 amu^½ Å in mass-weighted distance, and give 1.23 eV to phonons, so the emission peaks at 2.38 eV. Of that relaxation, 0.42 eV is the correction for the cell's size, mostly for the ions' polarisation beyond it. The motion and its forces are only those within the cell. An atom moves by 1.5 Å or more, even to the nearest copy of the final structure. Any error in HSE06's gap passes into these energies. So this capture's relaxation probably includes a step from one well to another, which one pair of parabolas doesn't describe, and no phonon energy, Huang–Rhys factor, barrier or width is given. The hole is taken from its band's edge, though by this method it first traps itself in this crystal, by 0.58 eV, which would lower the zero-phonon line by as much. In our tests of an earlier version of this method in GaN, emission peaks were 0.15 to 0.9 eV too low, or 4 to 26% of its gap.", "The search stops at a charge of +3, though the defect may have more electrons to lose. So a level may be missing, and the formation energy too high where the Fermi level is low. Runs beyond it were made, but some didn't settle or moved atoms too far out for this cell.", "These numbers aren't settled, and are only for information. In mid-gap the formation energy came out at 2.22 eV.", "O₂ is taken as no richer than at 1000 K and 1 bar, and all else is at 0 K. With the Fermi level less than 2.11 eV above the valence-band top its energy is below zero, so it would form until it had pushed the Fermi level back.", "The charges +2, +1 and 0 are stable by 0.11 eV at most, which is within this method's error, so they may not all be stable. Its structure at a charge of +3 isn't described here, and may differ by bonds that are broken or made. HSE06 often makes so wide a gap too narrow, by a few tenths of an eV or, in the widest, by over 2 eV, so levels may lie further from one edge or both than is given, and one just inside the true gap may be missed. The edges' error also passes into the formation energies of charged states, and of those with a shallow or localised carrier.", "The chemical potentials rest on energies at 0 K in r²SCAN, by our DFT code, of the elements, the host and any competing phases, each relaxed within its symmetry and searched for lower magnetic states in small cells. Those phases were picked from lists of known and predicted crystals by earlier calculations and learned potentials' estimates, so one may have been missed. Unmeasured cells that seem to be only the host with a little of the guest weren't counted.", "The formation energy depends only on the difference between the two chemical potentials, and other pairs may give the same."], "on HSE06": ["Our DFT code then relaxed the perfect cell and seven of the defect's structures in HSE06, on the same lattice. The perfect cell's atoms moved by up to 0.02 Å, which gained 0.13 eV, and the defect's structures were given the same moves beforehand. The valence-band top and the gap of 5.74 eV are HSE06's by our DFT code for the crystal's own cell, whose atoms were relaxed likewise, but on a k-mesh and with its symmetry kept. That widened the gap by 0.03 eV.", "At each structure's end our DFT code searched for a lower electronic state, with the net spin free. The atoms were held in that search, so it can miss a state that is lower only once they have moved. For the states that count it found none more than 0.03 eV lower.", "With r²SCAN, VASP also relaxed the states that are stable or nearly so in a larger supercell, of 192 atoms whose images lie 14.3 Å apart, and corrected them likewise. That changed their energies by +0.17 eV at +3, +0.04 eV at +2, +0.01 eV at +1, +0.03 eV at 0, +0.04 eV at −1, +0.02 eV at −2 and +0.03 eV at −3. HSE06 wasn't run in that cell, and its energies at those charges are given the same changes. A still larger cell might move a level by up to as much again, either way. Any other charge takes the change of the nearest one that was repeated.", "As the Fermi level rises through the gap, the defect's charge goes from +3 to +1, then −1, then −3. (+3/+1) lies 3.83 eV above the valence-band top and 1.90 eV below the conduction-band bottom. It takes more than one electron at once, but there the charge +2 lies 0.00 eV higher, so near that a negative U isn't shown. (+1/−1) lies 4.10 eV above the valence-band top and 1.63 eV below the conduction-band bottom. It takes more than one electron at once, but there the charge 0 lies 0.02 eV higher, so near that a negative U isn't shown. (−1/−3) lies 4.65 eV above the valence-band top and 1.08 eV below the conduction-band bottom. It takes more than one electron at once (negative U), and there the charge −2 lies 0.28 eV higher.", "Counting from the valence-band top, the study from r²SCAN's energies, in HSE06's gap of 5.71 eV on r²SCAN's structure, has (+3/+2) at 3.61 eV; (+2/+1) at 3.73 eV; (+1/0) at 3.95 eV; (0/−1) at 4.01 eV; (−1/−3) at 4.55 eV.", "At a charge of −3, it has 2 Zr at 2.11 Å and 2 Hf at 2.13 to 2.26 Å, where O had 2 Zr at 2.03 to 2.15 Å and 1 Hf at 2.15 Å, and lies 0.4 Å off the site. At a charge of −1, it has 1 O at 1.55 Å, where O had 2 Zr at 2.03 to 2.15 Å and 1 Hf at 2.15 Å (of which 1 Hf is now 2.46 Å away and 2 Zr are now 2.30 to 2.42 Å away), and lies 1.0 Å off the site. At a charge of +1, it has 2 O at 1.49 to 1.57 Å and 1 Zr at 2.35 Å, where O had 2 Zr at 2.03 to 2.15 Å and 1 Hf at 2.15 Å (of which 1 Hf is now 3.12 Å away and 1 Zr is now 2.27 Å away), and lies 1.3 Å off the site.", "The defect's own relaxation in HSE06 gained 0.02 eV at +3, 0.01 eV at +2, 0.01 eV at +1, 0.02 eV at 0, 0.01 eV at −1, 0.01 eV at −2 and 0.01 eV at −3.", "The following capture's numbers are only for information, and aren't settled, since one of its two states isn't counted as stable. At a charge of +1 the defect can capture a hole from the valence-band top, which frees 3.83 eV. The atoms then move, by 2.4 amu^½ Å in mass-weighted distance, and give 0.93 eV to phonons, so the emission peaks at 2.89 eV. Of that relaxation, 0.33 eV is the correction for the cell's size, mostly for the ions' polarisation beyond it. The motion and its forces are only those within the cell. By the forces that set off that motion, the phonons' mean energy is 72 meV, and so the Huang–Rhys factor is 13. That makes the band 0.61 eV wide at half its height in the cold, and 0.65 eV at 300 K. The two states' parabolas cross 2.2 eV up, which is the classical barrier to capture without light. Any error in HSE06's gap passes into these energies. This capture is at the level (+2/+1), 3.83 eV above the valence-band top and 1.91 eV below the conduction-band bottom. That isn't among the levels above, since the state at a charge of +2 misses being stable by 0.00 eV where it comes nearest. In that state, with one unpaired electron and 49% of the atoms' spin on one B and one Zr, it has 2 O at 1.46 Å, where O had 2 Zr at 2.03 to 2.15 Å and 1 Hf at 2.15 Å (of which 1 Hf is now 3.30 Å away and 2 Zr are now 2.36 Å away), and lies 1.4 Å off the site.", "The search stops at a charge of +3, though the defect may have more electrons to lose. So a level may be missing where the Fermi level is low. Runs beyond it were made, but some didn't settle or moved atoms too far out for this cell.", "HSE06 often makes so wide a gap too narrow, by a few tenths of an eV or, in the widest, by over 2 eV, so levels may lie further from one edge or both than is given, and one just inside the true gap may be missed."], "on DD-RSH-CAM": ["Our DFT code then relaxed the perfect cell and seven of the defect's structures in DD-RSH-CAM, on the same lattice. The perfect cell's atoms moved by up to 0.06 Å, which gained 0.25 eV, and the defect's structures were given the same moves beforehand. The valence-band top and the gap of 6.72 eV are DD-RSH-CAM's by our DFT code for the crystal's own cell, whose atoms were relaxed likewise, but on a k-mesh and with its symmetry kept. That widened the gap by 0.06 eV. DD-RSH-CAM's share of exact exchange falls from 100% at short range to 20% at long range, which is the inverse of the crystal's electronic permittivity, and is half way between at 0.3 Å. Where a band edge is made of d levels whose shell isn't full, DD-RSH-CAM's gap can be far too wide: by 1 to 3 eV in the monoxides from MnO to NiO (Liu et al., 2020, J. Phys.: Condens. Matter 32, 015502). In our tests it is 0.7 eV too wide in TiO₂, whose shell is empty, and in LiCoO₂, whose cobalt has no moment, it is 6.5 eV where HSE06 gives 4.2.", "At each structure's end our DFT code searched for a lower electronic state, with the net spin free. The atoms were held in that search, so it can miss a state that is lower only once they have moved. For the states that count it found none more than 0.03 eV lower.", "With r²SCAN, VASP also relaxed the states that are stable or nearly so in a larger supercell, of 192 atoms whose images lie 14.3 Å apart, and corrected them likewise. That changed their energies by +0.17 eV at +3, +0.04 eV at +2, +0.01 eV at +1, +0.03 eV at 0, +0.04 eV at −1, +0.02 eV at −2 and +0.03 eV at −3. DD-RSH-CAM wasn't run in that cell, and its energies at those charges are given the same changes. A still larger cell might move a level by up to as much again, either way. Any other charge takes the change of the nearest one that was repeated.", "As the Fermi level rises through the gap, the defect's charge goes from +3 to +2, then +1, then −1, then −3. (+3/+2) lies 4.50 eV above the valence-band top and 2.23 eV below the conduction-band bottom. (+2/+1) lies 4.52 eV above the valence-band top and 2.20 eV below the conduction-band bottom. (+1/−1) lies 4.81 eV above the valence-band top and 1.91 eV below the conduction-band bottom. It takes more than one electron at once, but there the charge 0 lies 0.03 eV higher, so near that a negative U isn't shown. (−1/−3) lies 5.26 eV above the valence-band top and 1.46 eV below the conduction-band bottom. It takes more than one electron at once (negative U), and there the charge −2 lies 0.34 eV higher.", "Counting from the valence-band top, the study from r²SCAN's energies, in HSE06's gap of 5.7 eV, has (+3/+2) at 3.61 eV; (+2/+1) at 3.73 eV; (+1/0) at 3.95 eV; (0/−1) at 4.01 eV; (−1/−3) at 4.55 eV. That puts (+3/+2) 2.09 eV, (+2/+1) 1.98 eV, (+1/0) 1.76 eV, (0/−1) 1.69 eV and (−1/−3) 1.15 eV below HSE06's conduction-band bottom.", "At a charge of −3, it has 2 Zr at 2.11 Å and 2 Hf at 2.15 to 2.26 Å, where O had 2 Zr at 2.03 to 2.13 Å and 1 Hf at 2.16 Å, and lies 0.4 Å off the site. At a charge of −1, it has 1 O at 1.55 Å, where O had 2 Zr at 2.03 to 2.13 Å and 1 Hf at 2.16 Å (of which 1 Hf is now 2.46 Å away and 2 Zr are now 2.29 to 2.42 Å away), and lies 1.1 Å off the site. At a charge of +1, it has 2 O at 1.50 to 1.54 Å, where O had 2 Zr at 2.03 to 2.13 Å and 1 Hf at 2.16 Å (of which 1 Hf is now 3.14 Å away and 2 Zr are now 2.26 to 2.34 Å away), and lies 1.3 Å off the site. At a charge of +2, with one unpaired electron and 50% of the atoms' spin on one B and one Zr, it has 2 O at 1.44 to 1.47 Å, where O had 2 Zr at 2.03 to 2.13 Å and 1 Hf at 2.16 Å (of which 1 Hf is now 3.31 Å away and 2 Zr are now 2.36 Å away), and lies 1.4 Å off the site.", "The defect's own relaxation in DD-RSH-CAM gained 0.09 eV at +3, 0.06 eV at +2, 0.07 eV at +1, 0.07 eV at 0, 0.07 eV at −1, 0.05 eV at −2 and 0.05 eV at −3.", "At a charge of +2 the defect can capture a hole from the valence-band top, which frees 4.50 eV. The atoms then rearrange, by 12.1 amu^½ Å in mass-weighted distance, and give 1.35 eV to phonons, so the emission peaks at 3.14 eV. Of that relaxation, 0.48 eV is the correction for the cell's size, mostly for the ions' polarisation beyond it. The motion and its forces are only those within the cell. An atom moves by 1.5 Å or more, even to the nearest copy of the final structure. Any error in DD-RSH-CAM's gap passes into these energies. So this capture's relaxation probably includes a step from one well to another, which one pair of parabolas doesn't describe, and no phonon energy, Huang–Rhys factor, barrier or width is given. This hybrid's light, as it's calculated here, wasn't checked against measurement.", "The search stops at a charge of +3, though the defect may have more electrons to lose. So a level may be missing where the Fermi level is low. Runs beyond it were made, but some didn't settle or moved atoms too far out for this cell.", "The charge +2 is stable by only 0.01 eV, which is within this method's error, so it may not be stable at all."]}, "run_times": ["HSE06 single point, with a search for lower states, in our DFT code, 2 runs (96 atoms): 1,363 to 1,530 s each on 8 vCPUs (Intel Xeon).", "HSE06 relaxation, with a search for lower states, in our DFT code, 8 runs (96 atoms): 800 to 2,557 s each on 8 vCPUs (AMD EPYC, Intel Xeon).", "HSE06 band edges of the host in our DFT code (12 atoms): 17 s on 16 vCPUs (AMD EPYC).", "HSE06 relaxation of the host's own cell in our DFT code (12 atoms): 60 s on 8 vCPUs (Intel Xeon).", "HSE06 band edges of the host in our DFT code (12 atoms): 54 s on 8 vCPUs (Intel Xeon).", "DD-RSH-CAM single point, with a search for lower states, in our DFT code, 2 runs (96 atoms): 782 to 2,117 s each on 8 vCPUs (AMD EPYC, Intel Xeon).", "DD-RSH-CAM relaxation, with a search for lower states, in our DFT code, 8 runs (96 atoms): 1,454 to 4,398 s each on 8 vCPUs (AMD EPYC, Intel Xeon).", "DD-RSH-CAM band edges of the host in our DFT code (12 atoms): 31 s on 16 vCPUs (AMD EPYC).", "DD-RSH-CAM relaxation of the host's own cell in our DFT code (12 atoms): 119 s on 8 vCPUs (AMD EPYC).", "DD-RSH-CAM band edges of the host in our DFT code (12 atoms): 67 s on 8 vCPUs (AMD EPYC).", "HSE06 single point of a reference in our DFT code, 2 runs (2 to 12 atoms): 10 to 20 s each on 8 vCPUs (AMD EPYC).", "r²SCAN single point, with a search for lower states, in our DFT code, 7 runs (96 atoms): 109 to 339 s each on 8 vCPUs (Intel Xeon).", "r²SCAN single point of a reference in our DFT code, 2 runs (2 to 12 atoms): 4 to 9 s each on 8 vCPUs (AMD EPYC).", "G₀W₀ of the host in our DFT code (12 atoms): 27 s on 16 vCPUs (AMD EPYC).", "G₀W₀ of a doped supercell in our DFT code, 3 runs (96 atoms): 111 to 142 s each on 16 vCPUs (AMD EPYC)."]}